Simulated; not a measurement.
{"formula": "Mg3Si4O10(O2)", "space_group": "Cc", "property": "electronic permittivity and Born charges", "method": {"name": "HSE06 perturbation theory, with the ions held, on the structure from r²SCAN+rVV10", "program": "dft", "known_error": "In our tests of HSE06 on 19 crystals without moments, the electronic permittivity was typically 2% from the measured one, and at worst 35% too low."}, "notes": ["The indices and the reflectance, at normal incidence, hold well below the gap and above the vibrations, and the polarisability is by Clausius and Mossotti's relation. A single permittivity is a mean over directions, and the single index and the reflectance follow from the mean electronic permittivity. The principal indices are listed lowest first, and the birefringence is their spread.", "Tensors have x along a and y in the plane of a and b, and a Born tensor is that of the atom at its site's listed position, with a row for each direction of the field. An element's sites are numbered in the structure's order.", "The structure's stability wasn't tested in HSE06.", "The remaining notes are on the crystal's structure and ground state.", "The gap in r²SCAN+rVV10 is typically 20 to 30% too narrow, by our tests."], "structure": {"cell": {"a": 5.391, "b": 9.093, "c": 18.757, "beta": 96.66}, "sites": [["Mg", "4a", 0, 0.0072, 0], ["Mg", "4a", 0.0324, 0.3366, 0.4999], ["Mg", "4a", 0.0645, 0.3197, 0.9993], ["Si", "4a", 0.2662, 0.4951, 0.6488], ["Si", "4a", 0.2667, 0.1689, 0.1485], ["Si", "4a", 0.2973, 0.3421, 0.3508], ["Si", "4a", 0.2989, 0.3219, 0.8509], ["O", "4a", 0.029, 0.2681, 0.3228], ["O", "4a", 0.0308, 0.2465, 0.8239], ["O", "4a", 0.2314, 0.4937, 0.5611], ["O", "4a", 0.2348, 0.1715, 0.061], ["O", "4a", 0.2647, 0.3371, 0.1776], ["O", "4a", 0.2527, 0.1322, 0.5338], ["O", "4a", 0.3124, 0.0405, 0.4657], ["O", "4a", 0.2999, 0.4896, 0.8219], ["O", "4a", 0.3286, 0.3446, 0.4383], ["O", "4a", 0.3342, 0.3207, 0.9386], ["O", "4a", 0.5341, 0.4194, 0.6762], ["O", "4a", 0.5352, 0.0952, 0.1762]], "relaxed_in": "r²SCAN+rVV10", "starting_structure": "a calculated one from the Alexandria database"}, "values": {"electronic_permittivity": 2.39, "refractive_index": 1.55, "principal_refractive_indices": [1.521, 1.558, 1.559], "birefringence": 0.038, "reflectance_below_the_gap": 0.046, "electronic_polarisability_Å3_per_formula_unit": 17.3, "electronic_permittivity_tensor": [[2.42, 0, -0.02], [0, 2.43, 0], [-0.02, 0, 2.32]], "born_charges_e": [{"site": "Mg1", "mean": 1.82, "tensor": [[1.96, -0.01, 0.13], [-0.01, 1.92, 0.26], [0.1, 0.18, 1.59]]}, {"site": "Mg2", "mean": 2.01, "tensor": [[2.17, -0.07, -0.03], [-0.07, 2.22, 0.02], [-0.21, 0.35, 1.63]]}, {"site": "Mg3", "mean": 1.82, "tensor": [[1.96, -0.01, 0.13], [-0.01, 1.92, 0.26], [0.1, 0.18, 1.59]]}, {"site": "Si1", "mean": 3.3, "tensor": [[3.49, 0.04, -0.03], [-0.06, 3.39, 0], [-0.01, 0.04, 3.02]]}, {"site": "Si2", "mean": 3.28, "tensor": [[3.5, 0.03, 0], [-0.07, 3.42, 0.05], [0.02, 0.1, 2.93]]}, {"site": "Si3", "mean": 3.3, "tensor": [[3.44, -0.03, -0.01], [0.07, 3.43, -0.04], [-0.03, -0.07, 3.02]]}, {"site": "Si4", "mean": 3.28, "tensor": [[3.54, -0.04, -0.02], [0.07, 3.37, -0.02], [0.04, -0.07, 2.93]]}, {"site": "O1", "mean": -1.7, "tensor": [[-2.42, -0.79, 0.02], [-0.81, -1.45, 0.02], [0.03, 0, -1.21]]}, {"site": "O2", "mean": -1.71, "tensor": [[-2.44, -0.79, -0.02], [-0.83, -1.45, 0.01], [-0.04, 0.01, -1.25]]}, {"site": "O3", "mean": -1.67, "tensor": [[-1.51, 0, -0.01], [0.03, -1.52, 0.09], [0.05, -0.01, -1.96]]}, {"site": "O4", "mean": -1.66, "tensor": [[-1.52, -0.03, -0.04], [0, -1.52, -0.06], [-0.03, 0.04, -1.96]]}, {"site": "O5", "mean": -1.72, "tensor": [[-1.01, 0, 0.02], [0, -2.81, -0.01], [0.02, -0.01, -1.33]]}, {"site": "O6", "mean": -0.95, "tensor": [[-1.12, -0.02, -0.05], [-0.02, -1.09, 0.11], [-0.03, 0.06, -0.65]]}, {"site": "O7", "mean": -0.95, "tensor": [[-1.12, -0.02, -0.05], [-0.02, -1.09, 0.11], [-0.03, 0.06, -0.65]]}, {"site": "O8", "mean": -1.72, "tensor": [[-1.01, -0.01, 0.02], [0.01, -2.81, -0.01], [0.02, 0.01, -1.33]]}, {"site": "O9", "mean": -1.66, "tensor": [[-1.51, 0.03, -0.04], [0, -1.52, 0.06], [-0.02, -0.04, -1.95]]}, {"site": "O10", "mean": -1.67, "tensor": [[-1.52, 0, -0.01], [-0.03, -1.52, -0.09], [0.05, 0.01, -1.97]]}, {"site": "O11", "mean": -1.7, "tensor": [[-2.44, 0.79, 0.02], [0.82, -1.45, 0.01], [0.03, 0, -1.21]]}, {"site": "O12", "mean": -1.71, "tensor": [[-2.42, 0.79, -0.02], [0.81, -1.45, -0.03], [-0.05, -0.02, -1.25]]}]}, "ground_state": {"method": "r²SCAN+rVV10", "program": "dft", "energy_above_hull_meV_per_atom": 118, "magnetic_order": "none"}, "notes_on_the_results": {"notes": ["Light that passes straight through the layers has indices of 1.556 and 1.559, which differ by 0.003.", "The remaining notes are on the crystal's structure and ground state.", "Another structure of this formula, one from the Materials Project in space group P-1, lies 7 meV per atom below the crystal."]}, "run_times": {"this_property": ["HSE06 single point (38 atoms, 9 k-points): 32 s on 16 vCPUs (Intel Xeon).", "HSE06 DFPT permittivity and Born charges with their ground state (38 atoms, 9 k-points, further k-points of its own for the field's response): 2.5 min on 16 vCPUs (Intel Xeon).", "Together these used 48 vCPU-minutes."]}}